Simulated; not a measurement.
{"fragment": "CO", "formula": "CO", "covered_by": "N*, 4 in the cell, or 4.0 a nm²", "face": "Rh(111)", "about": "Part of a network of reactions for the thermal atomic layer deposition of Rh on itself. The slab was cut from the crystal at rev-vdW-DF2's lattice (a = 3.811 Å), and is 6.6 Å thick, with its lowest 50% of atoms held. In rev-vdW-DF2's tests of this slab with Cl, CO and an adatom, a finer k-mesh than the energies' moved an energy of adsorption by up to 0.01 eV (0.6%), a wider cell (where the site was the same) by 0.04 eV (2.1%), and more held layers by 0.06 eV (3.0%), where the percentages are of those energies' mean size. The clean slab has no moment in rev-vdW-DF2, but r²SCAN+rVV10 has a magnetic state that is 3 meV an atom lower, which isn't used.", "method": "Plane-wave PAW DFT in our DFT code. rev-vdW-DF2 made the structures and vibrations, from starts that learned potentials proposed, and r²SCAN+rVV10, optB88-vdW and RPBE are single points on those structures. optB88-vdW is close kin to rev-vdW-DF2, so their agreement shows little. RPBE has no dispersion, so it binds large fragments too weakly, to the slab and to each other. A star marks what is adsorbed. Energies are electronic, with no zero-point energy unless they say so. PET-MAD ran with D3 dispersion. The slab is Rh64, with its lowest 32 atoms held, in a cell of 1.01 nm² by 22.5 Å, with a dipole correction. Its k-mesh is 2×2 shifted for structures and 3×3 shifted for energies, which are extrapolated from a Gaussian smearing of 0.2 eV. Each energy had a search for lower electronic states. rev-vdW-DF2's also tested for a magnet, and the other methods have spin only where it found one. In a bond or a structure the slab's atoms are marked (s) and the layer's (l), and z is from the slab's highest atom under the layer alone. Atoms count as bonded within 1.22 times the sum of their covalent radii plus 0.1 Å, and hollows of different stacking aren't told apart. Wavenumbers are with the slab held still, so by the reduced mass the stretch of a bond to one of its atoms is too low, by up to about half where that atom is much the lighter. The layer is held still too, so the stretch of a heavy atom's bond to one of its light atoms can be several times too low. The layer's copies are spectators, and whatever the equation names is added to them. Every structure has that same count, which stay whole on the slab but are arranged anew, and its energy is taken against the layer alone, as its own search arranged it, which needn't be the lowest way. What is added can squeeze the spectators into the rest of a small cell, which can cost more than on a wide face at this coverage. Only a metal atom that is added, bare or in a complex, may bond to spectators, and not if one of its ligands is their like. Any other bond to one counts as another species, and so as another step. Whether such a layer would form, or last at a process's temperature, isn't tested here.", "the_layer_alone_in_rev-vdW-DF2": {"copies_by_their_bonds": {"N to 3 Rh": 4}}, "known_errors": ["Against 9 binding energies of H, O and small molecules on Ru, Rh and Ir, derived from measurements, the mean absolute error was 0.33 eV (29% of the mean size) in rev-vdW-DF2, 0.49 (43%) in r²SCAN+rVV10, 0.33 (29%) in optB88-vdW and 0.29 (25%) in RPBE. In rev-vdW-DF2, all of them were too strong. RPBE's error is mostly that of NH₃ and two alkanes, which it binds too weakly or not at all. In rev-vdW-DF2, 7 differences between them of over 0.2 eV (0.61 on average) were 25% off, and 100% had the right sign. So rev-vdW-DF2 missed our pass mark (0.2 eV and 25%, with differences under 50% off and 85% right in sign). Trends between faces are barely tested. No measured case had a halogen, a precursor or a large ligand, or was on Mo or a compound.", "That check is of clean faces. Among spectators only two values were checked, water's binding among O on Ru and CO's barrier to burning among O on Rh (with 0.44 of a layer, against the measured 0.5), and the mean absolute error was 0.18 eV (20% of the mean size) in rev-vdW-DF2, 0.33 (37%) in r²SCAN+rVV10, 0.18 (21%) in optB88-vdW and 0.27 (30%) in RPBE. These are too few for a pass.", "A lower arrangement may exist. A fragment that is no step's reactant has seldom had such a start.", "Of 161 random states and tops on covered faces, a search twice as long from another seed found one lower by over 0.1 eV for 29 (18%), by 1.12 eV at most, and only a higher one for 25. It found one for 1 of the 2 that had none.", "In 14 random cases with no spin in the narrower cells, VASP's r²SCAN+rVV10 gave the saddles' heights over their two ends within 0.008 eV of this program's on average (1.0% of their mean size), and 0.04 eV at worst."], "search": "The learned potential PET-MAD relaxed 72 starts, and then 32 changes to the lowest. Another learned potential relaxed the lowest again. DFT relaxed 5 of the proposed structures.", "reaction": "CO(g) → CO*", "its_energy_eV": {"covered": {"rev-vdW-DF2": -1.89, "r²SCAN+rVV10": -2.09, "optB88-vdW": -1.84, "RPBE": -1.44, "range": "0.65 eV, 36% of their mean size (0.25 eV without RPBE)", "signs": "agree"}, "clean": {"rev-vdW-DF2": -2.1, "r²SCAN+rVV10": -2.3, "optB88-vdW": -2.0, "RPBE": -1.58}}, "rise_from_the_clean_face_eV": {"rev-vdW-DF2": 0.22, "r²SCAN+rVV10": 0.21, "optB88-vdW": 0.16, "RPBE": 0.15, "range": "0.07 eV, 38% of their mean size (0.06 eV without RPBE)", "signs": "agree"}, "in_rev-vdW-DF2": {"bonded": "C to 1 Rh", "bonded_on_the_clean_face": "C to 3 Rh", "bonds_to_the_slab_Å": {"C1–Rh(s)": [1.84]}, "own_bonds_Å": {"C1–O2": 1.15}, "bader_charge_e": -0.08, "bader_charges_e": {"C1": 1.0, "O2": -1.08}, "work_function_eV": {"the_layer_alone": 5.8, "with_it": 5.88}, "wavenumbers_cm-1": "54 57 394 405 438 2010", "to_the_nearest_spectators_Å": ["C1–N(l) 3.31", "C1–N(l) 3.33", "C1–N(l) 4.13"], "structure_Å": "C1 0.00 0.00 1.93; O2 -0.01 0.04 3.08; Rh(s) 0.01 -0.07 0.09; N(l) -2.70 -1.69 1.02; N(l) 2.72 -1.69 1.03; N(l) -2.70 3.00 1.03"}, "run_times": ["a search for a fragment's layers with the learned potential PET-MAD (84 atoms): 974 s on 16 vCPUs (AMD EPYC).", "anneals by molecular dynamics, and relaxations with a learned potential, and not DFT (68 atoms): 95 s on one shared H100.", "relaxations with a learned potential, and not DFT, 2 runs (68 to 70 atoms): 1 to 2 s each on one shared H100.", "rev-vdW-DF2 relaxation of a slab in our DFT code, 9 runs (68 to 70 atoms): 28 to 371 s each on 16 vCPUs (AMD EPYC, Intel Xeon).", "rev-vdW-DF2 single point on a slab in our DFT code, with a search for lower electronic states, 3 runs (68 to 70 atoms): 59 to 337 s each on 16 vCPUs (AMD EPYC, Intel Xeon).", "a search for a fragment's poses with the learned potential PET-MAD (66 atoms): 106 s on 16 vCPUs (AMD EPYC).", "a search for a fragment's poses among spectators with the learned potential PET-MAD (70 atoms): 225 s on 16 vCPUs (Intel Xeon).", "r²SCAN+rVV10 single point on a slab in our DFT code, with a search for lower electronic states, 2 runs (68 to 70 atoms): 112 to 254 s each on 16 vCPUs (AMD EPYC, Intel Xeon).", "optB88-vdW single point on a slab in our DFT code, with a search for lower electronic states, 2 runs (68 to 70 atoms): 33 to 42 s each on 16 vCPUs (AMD EPYC).", "RPBE single point on a slab in our DFT code, with a search for lower electronic states, 2 runs (68 to 70 atoms): 34 to 56 s each on 16 vCPUs (AMD EPYC, Intel Xeon).", "rev-vdW-DF2 force constants of an adsorbate by finite differences in our DFT code (70 atoms): 201 s on 16 vCPUs (AMD EPYC)."]}